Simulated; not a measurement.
{"formula": "SrMo0.25Fe0.75O3", "space_group": "P4/mmm", "property": "random alloy", "of": {"alloy": "SrMo1-xFexO3", "x": 0.75}, "method": {"name": "r²SCAN+U (U = 2.5 eV on Fe and 2.7 eV on Mo) on a special quasirandom cell of 80 atoms, at 0 K and without the entropy of mixing; the gap is HSE06's without spin–orbit coupling, from that cell's highest filled level to its lowest empty one", "program": "The DFT code, and icet 4.0 for the arrangement", "known_error": "In our tests on 44 magnetic insulators of 3d metals, HSE06 missed the measured gap, mostly an edge of absorption, by 0.7 eV on average, and was usually too wide."}, "notes": ["The gap is that of one small arrangement, whose outermost levels may lie on a few atoms, so it can differ in a larger cell.", "In our tests two codes' mixing energies differed by up to 1.3 meV per atom, which here would be 0.03 eV in the interaction parameter.", "HSE06 can hold up the moments of an open d shell, and open a false gap in a compound that is really a metal, or make a real gap far too wide.", "r²SCAN+U can choose the wrong magnetic order for an end member, or give one to a crystal that really has none.", "The cell holds only 4 Mo atoms, so it is a rough stand-in for a random alloy.", "The distances are means over each shared site's 6 nearest atoms.", "The formation energy is relative to fcc Sr (ferromagnetic in r²SCAN, unlike the real metal; the moments lower that metal by about 8 meV per Sr atom), Fe's fitted energy, Mo's fitted energy and O₂'s fitted energy."], "caution": "Some of these results are doubtful; see the notes after them.", "structure": {"cell": {"a": 3.943, "c": 3.882}, "sites": [["Sr", "1a", 0, 0, 0], [{"Mo": 0.25, "Fe": 0.75}, "1d", 0.5, 0.5, 0.5], ["O", "1c", 0.5, 0.5, 0], ["O", "2e", 0, 0.5, 0.5]], "relaxed_in": "r²SCAN+U", "starting_structure": "one between the relaxed SrMoO3 and SrFeO3, both begun in the structure of SrMoO3, which is a calculated one from the Materials Project"}, "values": {"band_gap_eV": 1.13, "mixing_energy_meV_per_atom": -112.5, "interaction_parameter_eV_per_shared_site": -3.0, "formation_energy_eV_per_atom": -2.441, "net_spin_moment_μB_per_atom": 0.0, "mean_sizes_of_spin_moments_in_atomic_spheres_μB": {"Fe": 3.69}, "density_g_per_cm3": 5.54, "volume_Å3_per_atom": 12.07, "volume_above_vegards_law_percent": 2.6, "mean_nearest_neighbour_distances_Å": {"Mo–O": 1.92, "Fe–O": 1.99}}, "ground_state": {"method": "r²SCAN+U", "program": "dft", "energy_above_hull_meV_per_atom": 12}, "notes_on_the_results": {"notes": ["Those differ slightly, which adds to the error of any difference between the runs, and can by itself fail a check.", "By a learned potential, SrMoO3 would distort in this structure and gain 33 meV per atom. Its energy and volume leave that out, while the alloy's cell was free to distort, so the mixing energy may be too low, and the departure from Vegard's law may be the distortion's.", "Among measured and predicted phases the hull is of Sr4Fe4O11 (Cmmm), SrMoO4 (I4_1/a) and Sr2Fe2O5 (Ima2), and lies 124 meV per atom below the end members in this structure, from which the mixing energy is taken.", "The cell's spins were started in the antiferromagnetic order that was found for SrMoO3, with its ions' orbitals filled as in the end members. Another cell, which was started in SrFeO3's order, gave a mixing energy of −105.7 meV per atom, at x = 0.75. No other start was tried, so a lower state may exist, and a real alloy's spins may be disordered. The mixing energy is taken from each end member's own lowest state, which for SrFeO3 is ferromagnetic.", "The structure is the supercell's average, in SrMoO3's symmetry, and the atoms lie up to 0.39 Å from its sites. A learned potential took the relaxation's first steps, and DFT finished it.", "Another structure of this formula, one from the Materials Project in space group P4/mmm, lies 4 meV per atom below the crystal, which counts as a tie, and has nearly the same volume."]}, "run_times": {"this_property": ["r²SCAN+U single point, 45 runs: from 3 s (5 atoms, 500 k-points, light settings) to 20 s (10 atoms, 648 k-points, spin-polarised) on 4 vCPUs (AMD EPYC), summing to 5.7 min.", "r²SCAN+U single point, 4 runs (20 atoms, 128 k-points, spin-polarised, light settings): 6 to 16 s each on 16 vCPUs, summing to 36 s.", "r²SCAN+U search for the lowest filling of the orbitals, 6 runs (spin-polarised, light settings): from 4 s to 1.9 min (both of those: 10 atoms, 36 k-points) on 4 vCPUs, summing to 3.0 min.", "r²SCAN+U relaxation, 2 runs (5 atoms, spin-polarised, 5 steps): 11 s (686 k-points) and 13 s (588 k-points) on 4 vCPUs (AMD EPYC).", "r²SCAN+U relaxation, 10 runs (spin-polarised): from 8 s (10 atoms, 648 k-points, 4 steps) to 19 s (10 atoms, 700 k-points, 4 steps) on 16 vCPUs (AMD EPYC), summing to 2.1 min.", "r²SCAN+U single point, 10 runs (light settings): from 3 s (5 atoms, 7×7×7 k-mesh, spin-polarised) to 14 s (20 atoms, 108 k-points, spin-polarised) on 4 vCPUs, summing to 75 s.", "r²SCAN+U single point, 2 runs (spin-polarised): 13 s (20 atoms, 128 k-points, light settings) and 21 s (10 atoms, 1,000 k-points) on 16 vCPUs (AMD EPYC).", "r²SCAN+U relaxation (10 atoms, 300 k-points, spin-polarised, 6 steps): 36 s on 16 vCPUs (AMD EPYC).", "r²SCAN+U single point with band energies (10 atoms, 648 k-points, bands at 165 k-points, spin-polarised): 9 s on 16 vCPUs (AMD EPYC).", "The learned potential PET-OMat, first guess at the structure, which DFT may not use (10 atoms): 7 s on 4 vCPUs (Intel Xeon).", "r²SCAN+U single point, 23 runs (spin-polarised): from 8 s (10 atoms, 48 k-points, light settings) to 47 s (10 atoms, 784 k-points) on 4 vCPUs, summing to 5.7 min.", "r²SCAN+U single point, 10 runs (spin-polarised): from 7 s (20 atoms, 108 k-points, light settings) to 14 min (80 atoms, 5×5×5 k-mesh) on 16 vCPUs (AMD EPYC), summing to 28 min.", "r²SCAN+U relaxation, 6 runs (spin-polarised): from 14 s (10 atoms, 320 k-points, 5 steps) to 10 min (80 atoms, 48 k-points, 5 steps) on 16 vCPUs (AMD EPYC), summing to 20 min.", "r²SCAN+U single point with band energies, 5 runs (spin-polarised): from 7 s (5 atoms, 1,458 k-points, bands at 333 k-points) to 16 min (80 atoms, 5×5×5 k-mesh, bands at 22 k-points) on 16 vCPUs (AMD EPYC), summing to 62 min.", "r²SCAN+U single point with band energies (5 atoms, 1,458 k-points, bands at 27 k-points, spin-polarised): 16 s on 4 vCPUs (Intel Xeon).", "The learned potential PET-OMat, relaxations of the shaken end members, with the choice of their supercell (80 atoms): 1.9 min on 4 vCPUs (AMD EPYC).", "icet and the learned potential PET-OMat, search for a special quasirandom structure, and its relaxation to start DFT from (80 atoms): 1.7 min on 4 vCPUs (AMD EPYC).", "r²SCAN+U relaxation, unconverged, 4 runs (80 atoms, 48 k-points, spin-polarised): from 14 min (6 steps) to 14 min (7 steps) on 16 vCPUs, summing to 56 min.", "HSE06 single point with band energies (80 atoms, 8 k-points, bands at 1 k-point, spin-polarised): 2.9 min on 32 vCPUs (AMD EPYC).", "Together these used 48 vCPU-hours.", "Its runs, timed or not, include those on its pure end members."]}}